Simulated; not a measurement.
{"formula": "SbSe2", "space_group": "P-3m1", "property": "Bader charges", "method": {"name": "r²SCAN+rVV10, with Bader's analysis of the density", "program": "our DFT code", "known_error": "In our tests on over 100 crystals, our DFT code's and VASP's mean charges of an element differed by 0.01 e in the median, and by about 0.3 e at most, in perchlorates, where our DFT code's match a calculation with all the electrons."}, "notes": ["A Bader charge is not an oxidation state: in a salt it's usually smaller, and in an alloy it also counts how the atoms share the space.", "Our own script averages the atoms' charges, and gives any maximum of the density on a bond between two like atoms of a non-metal or metalloid to those atoms.", "Electrons between the atoms, as in an electride, count as an atom's unless the density has a maximum there.", "The values leave out spin–orbit coupling."], "structure": {"cell": {"a": 3.845, "c": 6.219}, "sites": [["Sb", "1a", 0, 0, 0], ["Se", "2d", "1/3", "2/3", 0.2679]], "relaxed_in": "r²SCAN+rVV10", "starting_structure": "a calculated one from the Alexandria database"}, "values": {"mean_charges_e": {"Sb": 1.09, "Se": -0.55}, "mean_basin_volumes_Å3": {"Sb": 19.7, "Se": 30.0}}, "ground_state": {"method": "r²SCAN+rVV10", "program": "our DFT code", "energy_above_hull_meV_per_atom": 57, "magnetic_order": "none"}, "notes_on_the_results": {"notes": ["The remaining notes are on the crystal's structure and ground state.", "The crystal lies 57 meV per atom above another structure of this formula, one built by analogy with a form of BiSe₂, in space group C2/m."]}, "run_times": {"this_property": ["Our DFT code, r²SCAN+rVV10 single point with Bader charges (3 atoms, 3,179 k-points): 18 s on 4 vCPUs (AMD EPYC)."]}}